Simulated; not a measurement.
{"film": "amorphous In–Ga–Zn oxide (In:Ga:Zn = 1:4:1)", "defect": "one N in place of an O", "series": "N atoms in place of O in amorphous In–Ga–Zn oxide (In:Ga:Zn = 1:4:1), from site to site", "method": "Plane-wave PAW DFT in our DFT code, at the one k-point (¼, ¼, ¼) and at the film's own fixed lattice. r²SCAN found the structures, with the middle of a smooth cutoff at 330 eV in the searches and then at 540 eV. HSE06, DD-PBE0 and HISS are single points at those structures, at 510 eV. DD-PBE0 has 1/ε∞ = 0.294 of exact exchange, by the film's calculated ε∞, and HISS is a double range-separated hybrid. An even number of electrons was relaxed without spin, and then tested for a lower magnetic state in r²SCAN, but not in the hybrids. \"HSE06, relaxed\" is no single point, but has each structure converged again in HSE06. At each charge DFT relaxed starting structures about the site. Where a first round of those gave a form of the wanted sort, with an even number of electrons, a learned potential proposed more. The lowest form of that sort was taken, which needn't be the lowest in the cell. Where hops were searched, it then settled, step by step, into any lower minimum that it reaches with its charge kept, either over less than 0.2 eV or, if that minimum is no hop away, by a way no higher than its lowest hop. The film wasn't annealed about it. At −1 it's the ion N³⁻ at the chosen O's site, or within 2.5 Å of it. At 0 that N has one hole, and at +1 it's bonded to a neighbouring O, wherever the two then lie. A lone N with two holes, or one that is bonded to several O, wasn't searched. A single hole counts as trapped if two atoms have at least 0.45 of its spin in r²SCAN, by Hirshfeld's moments. r²SCAN tends to spread a hole, and to distort the film too little about it. It may find none where a hybrid would, and the hybrids' single points may bind one too weakly. That, or a missed form, would make the correlation energy U too low. A formation energy has the Fermi level at the same method's conduction edge, counts N from ½N₂ and O from ½O₂ at rest, and has Kumagai and Oba's correction for a charge's images. A level (q/q′) is the Fermi level at which those charges' lowest forms tie. Unless they say otherwise, levels are counted from the same method's conduction edge in the perfect cell, with its atoms at rest, so a positive one is in the band. The valence edge is that cell's highest filled level, and a level under it means that the holes would rather be in the band. Two charges' forms may lie at different places, and what is calculated from both then includes the energy of that move. The edges are from a 2×2×2 mesh through Γ. Electrons that spread over more than a quarter of the atoms are the band's, and give no value. Atoms' charges and spins, lengths and harmonic wavenumbers are r²SCAN's, the last with all but the defect's own atoms held. A free energy adds the ideal gases, those atoms' modes and an O₂'s spin states, less the chosen O's three modes for each O of the film that those atoms include or replace, and no other change in the film's vibrations or edges. To see whether the glass itself had relaxed, each of r²SCAN's forms was undone and relaxed, which can miss a gain. A form one hop away wasn't, and may include one. It's the end of a hop that was recorded, and others may end lower. In, Ga and Zn count as bonded to O, F or N within 2.65, 2.35 and 2.5 Å, and to Cl within 0.35 more. Two anions are bonded within 2.1 Å, or 2.3 with Cl. A metal's count of O leaves out an added O₂. Its bond to O is broken or made if it passes that length by 0.15 Å on both sides. Coordinates are in Å from the middle of the defect's anions, or from the O that has most of a lone hole, as are a form's distances to the chosen site and to other forms. The film's change leaves out any atom that is added or taken out, with its bonds.", "film's_making": "The film is modelled by 8 cubic, periodic and stoichiometric cells of 174 atoms, with no surface and no hydrogen of their own. A learned potential cooled each from a melt, at 10 K/ps from 1,900 to 700 K, at no pressure. r²SCAN relaxed the cells to zero pressure, though a cube keeps a shear stress of about 1 GPa, and aged them: it put a vacancy (neutral, and +2) or a proton at each O, or a hydride beside each metal atom, relaxed, undid that and relaxed again, and kept any form that was over 0.04 eV lower with no O–O or metal–metal bond. A wider search can still find lower ones. A sputtered or ALD film isn't made so, and its structure may differ.", "known_errors": "At 30 sites of ten such defects in three compositions, r²SCAN's search was repeated with up to twice the starts and other random shakes. Of their 55 forms, 51 kept their energy within 0.05 eV. The other four differed by 0.3 to 0.5 eV (20 to 35% of r²SCAN's mean gap), two each way, so a search can miss a lower form. In cells four times as large, relaxed again in r²SCAN at the lower cutoff and with no new search, 55 formation energies moved by 0.13 eV, and 39 levels by 0.12 (root mean squares; both about 9% of that gap). Those of charged added O, of two holes and of two trapped electrons moved by up to 0.5. At the same structures, 16 r²SCAN levels differed in VASP by 0.04 eV, and 47 formation energies by 0.08 (root mean squares; 3 and 6% of that gap). From each method's conduction edge, 27 two-electron levels of added O, and of N, F or Cl in an O's place, lay on average 0.60 eV higher in r²SCAN than in the RPA with G₀W₀'s edge, and 0.42 higher in HSE06 (20 and 14% of G₀W₀'s gap). DD-PBE0's and HISS's differed from the RPA's by 2 and 4% of it (root mean squares).", "lab_check": "No energy or level of this defect in an amorphous film was compared with a measurement, so those and their trends with composition are unchecked. In crystals, the enthalpies of making Zn₃N₂, GaN and InN from their metals' oxides and N₂, with O₂ given off, were compared with measured ones, at 298 K and with r²SCAN's harmonic modes. HSE06's were 8% too low (0.39 eV for each N; a root mean square), which misses our bar of 0.2 eV, DD-PBE0's 8%, r²SCAN's 6% and HISS's 3%. HSE06's changes between metals were off by 22% of the measured changes, within our bar of 50%. In crystalline ZnO, the (0/−1) level's depth under the conduction edge was compared with a measured optical threshold. HSE06's was 45% too shallow (0.95 eV), which misses our bar of 0.3 eV, r²SCAN's 72%, DD-PBE0's 30% and HISS's 27%, though a threshold can overstate a level's depth. There HSE06 puts most of the neutral form's hole on N, as is observed. The level's change between oxides is unchecked. HSE06's gap of amorphous InGaZnO₄ is 21% under measured ones, and DD-PBE0's and HISS's are 8 to 9% over.", "cell": {"atoms": "In12 Ga48 Zn12 O102", "side_Å": 12.89, "film's_density_g/cm³": 5.53}, "site": "cell 7, site 170 (Ga2Zn), an O that was chosen at random, apart from its cell's others", "that_O_in_the_perfect_film": {"its_metals_(and_how_many_O_each_has)": "Ga at 1.82 Å (4 O), Ga at 1.83 Å (4 O), Zn at 2.02 Å (5 O)", "Bader_charge_e": -1.3, "electron's_potential_energy_over_the_mean_at_O_eV": -0.06, "atoms_within_3.5_Å_of_it_xyz": "O 0.00 0.00 0.00; Ga 1.54 0.41 -0.87; Ga -1.34 1.19 0.35; Zn -0.19 -1.83 0.85; O 1.33 -1.19 2.13; O -1.69 -2.28 -0.55; O 1.06 0.91 -2.62; O -1.49 2.37 -1.07; O -3.03 0.56 -0.08; O 2.89 -0.88 -0.64; O -1.46 1.86 2.05; O 2.46 2.00 -0.62; O 0.98 -3.29 0.05; O 0.41 -2.02 -2.79"}, "cell's_gap_eV": {"r²SCAN": 1.79, "HSE06": 2.99, "DD-PBE0": 4.14, "HISS": 3.94, "HSE06, relaxed": 3.04}, "calculated_static_permittivity_in_the_correction": 11.9, "charges": [{"charge": "+1", "starting_structures": "33", "it_is": "N bonded to an O", "bonds": ["O–N at 1.542 Å"], "its_anions": [{"atom": "O", "its_metals_(and_how_many_O_each_has)": "Ga at 1.96 Å (4 O), In at 2.35 Å (6 O)", "Bader_charge_e": -0.86}, {"atom": "N", "its_metals_(and_how_many_O_each_has)": "Ga at 1.95 Å (3 O), Zn at 1.98 Å (3 O), Ga at 1.98 Å (3 O)", "Bader_charge_e": -0.92}], "from_the_chosen_site_Å": 1.53, "film's_change": {"furthest_move": "O by 0.78 Å", "move_over_0.5_Å": "1 O and 1 Zn", "bonds_broken": "2 Ga–O", "bonds_made": "1 Ga–O and 1 Zn–O"}, "atoms_within_3.5_Å_xyz": "O 0.46 -0.18 0.60; N -0.46 0.18 -0.60; Zn -1.26 -1.63 -0.73; Ga 0.81 0.70 -1.97; Ga -0.13 -0.38 2.45; Ga -2.05 1.36 -0.60; In 1.90 -1.84 -0.21; O 2.20 -0.55 -1.87; O 0.26 -2.78 -1.13; O -1.95 -0.11 2.41; O -1.95 -2.51 0.85; O 0.34 2.79 1.89; O 1.71 2.32 -1.84; O -2.35 2.32 0.90", "its_own_atoms'_wavenumbers_cm⁻¹": [740, 651, 526, 430, 340, 255], "highest_filled_Kohn–Sham_level,_where_it's_over_the_valence_edge_and_lies_at_the_defect,_from_the_conduction_edge_eV": {"HSE06, relaxed": -2.89}, "formation_energy_eV": {"r²SCAN": 5.45, "HSE06": 5.61, "DD-PBE0": 6.15, "HISS": 6.22, "HSE06, relaxed": 5.6}, "of_which_the_images'_correction_in_r²SCAN_eV": 0.07, "to_add_for_a_free_energy_eV": {"against": "1 bar of N₂ and 0.2 bar of O₂"}}, {"charge": "0", "starting_structures": "7, of which 1 shared their charge with a band, or had no bond to hold it", "its_anions": [{"atom": "N", "its_metals_(and_how_many_O_each_has)": "Ga at 1.88 Å (3 O), Ga at 1.89 Å (3 O), Zn at 1.97 Å (4 O)", "Bader_charge_e": -1.15, "spin": 0.77}], "atoms_with_at_least_0.1_of_the_hole's_spin": [{"atom": "N", "its_metals_(and_how_many_O_each_has)": "Ga at 1.88 Å (3 O), Ga at 1.89 Å (3 O), Zn at 1.97 Å (4 O)", "Bader_charge_e": -1.15, "spin": 0.77, "is_the_defect's_own_atom": true}], "from_the_chosen_site_Å": 0.12, "film's_change": {"furthest_move": "O by 0.09 Å"}, "atoms_within_3.5_Å_xyz": "N 0.00 0.00 0.00; Ga 1.55 0.45 -0.96; Ga -1.39 1.24 0.29; Zn -0.24 -1.82 0.71; O 1.34 -1.08 2.02; O -1.74 -2.27 -0.69; O 1.02 0.93 -2.71; O -1.54 2.40 -1.16; O 2.90 -0.85 -0.75; O -3.07 0.59 -0.17; O -1.53 1.95 1.97; O 2.48 2.03 -0.74; O 0.96 -3.26 -0.05", "formation_energy_eV": {"r²SCAN": 4.22, "HSE06": 4.33, "DD-PBE0": 4.34, "HISS": 4.4, "HSE06, relaxed": 4.32}}, {"charge": "−1", "starting_structures": "25", "it_is": "a nitride ion", "its_anions": [{"atom": "N", "its_metals_(and_how_many_O_each_has)": "Ga at 1.80 Å (3 O), Ga at 1.81 Å (3 O), Zn at 1.91 Å (4 O)", "Bader_charge_e": -1.58}], "from_the_chosen_site_Å": 0.12, "film's_change": {"furthest_move": "O by 0.58 Å", "move_over_0.5_Å": "1 O", "bonds_broken": "1 In–O"}, "atoms_within_3.5_Å_xyz": "N 0.00 0.00 0.00; Ga 1.55 0.48 -0.78; Ga -1.28 1.21 0.39; Zn -0.13 -1.68 0.90; O -1.67 -2.25 -0.50; O 1.48 -1.12 2.26; O 1.08 0.97 -2.60; O -1.52 2.48 -1.00; O -3.05 0.67 0.02; O 2.97 -0.81 -0.61; O -1.45 1.97 2.09; O 2.58 2.05 -0.66; O 1.04 -3.24 0.10; Zn -0.90 1.75 -2.86; O 0.47 -2.00 -2.81", "its_own_atoms'_wavenumbers_cm⁻¹": [832, 689, 227], "highest_filled_Kohn–Sham_level,_where_it's_over_the_valence_edge_and_lies_at_the_defect,_from_the_conduction_edge_eV": {"r²SCAN": -0.29, "HSE06": -1.15, "DD-PBE0": -2.23, "HISS": -1.93, "HSE06, relaxed": -1.19}, "formation_energy_eV": {"r²SCAN": 4.0, "HSE06": 3.8, "DD-PBE0": 3.36, "HISS": 3.57, "HSE06, relaxed": 3.76}, "of_which_the_images'_correction_in_r²SCAN_eV": 0.13, "to_add_for_a_free_energy_eV": {"against": "1 bar of N₂ and 0.2 bar of O₂", "100 °C": -0.06}}], "between_the_charges'_forms_in_r²SCAN_Å": {"+1 and 0": 1.4, "+1 and −1": 1.6, "0 and −1": 0.2}, "levels_from_the_conduction_edge_eV": {"(+1/−1)": {"r²SCAN": -0.72, "HSE06": -0.91, "DD-PBE0": -1.4, "HISS": -1.33, "HSE06, relaxed": -0.92}, "(+1/0)": {"r²SCAN": -1.23, "HSE06": -1.28, "DD-PBE0": -1.81, "HISS": -1.82, "HSE06, relaxed": -1.27}, "(0/−1)": {"r²SCAN": -0.22, "HSE06": -0.53, "DD-PBE0": -0.98, "HISS": -0.83, "HSE06, relaxed": -0.56}}, "those_levels_over_the_valence_edge_eV": {"(+1/−1)": {"r²SCAN": 1.06, "HSE06": 2.08, "DD-PBE0": 2.75, "HISS": 2.61, "HSE06, relaxed": 2.12}, "(+1/0)": {"r²SCAN": 0.56, "HSE06": 1.71, "DD-PBE0": 2.33, "HISS": 2.11, "HSE06, relaxed": 1.77}, "(0/−1)": {"r²SCAN": 1.57, "HSE06": 2.46, "DD-PBE0": 3.16, "HISS": 3.11, "HSE06, relaxed": 2.48}}, "correlation_energy_U,_the_second_electron's_level_less_the_first's_eV": {"r²SCAN": 1.01, "HSE06": 0.75, "DD-PBE0": 0.83, "HISS": 0.99, "HSE06, relaxed": 0.71}, "stablest_of_these_charges_at_the_conduction_edge,_before_any_hop": {"r²SCAN": "−1", "HSE06": "−1", "DD-PBE0": "−1", "HISS": "−1", "HSE06, relaxed": "−1"}, "those_methods_agree_on_it": true, "formation_energy_of_this_site's_bare_vacancy,_before_any_settling_elsewhere,_by_charge_eV": {"+2": {"r²SCAN": 5.17, "HSE06": 5.38, "DD-PBE0": 6.36, "HISS": 6.31, "HSE06, relaxed": 5.42}, "0": {"r²SCAN": 3.91, "HSE06": 3.8, "DD-PBE0": 3.9, "HISS": 4.28, "HSE06, relaxed": 3.79}}, "energy_of_filling_it_from_½N₂,_with_electrons_at_the_conduction_edge_eV": {"from charge 0 to −1": {"r²SCAN": 0.09, "HSE06": 0.0, "DD-PBE0": -0.54, "HISS": -0.71, "HSE06, relaxed": -0.03}, "from charge +2 to −1": {"r²SCAN": -1.16, "HSE06": -1.58, "DD-PBE0": -3.0, "HISS": -2.74, "HSE06, relaxed": -1.65}}, "notes": ["At charge +1, the film doesn't go back once the defect is undone, but in r²SCAN stays 0.05 eV over where it began.", "At charge −1, in r²SCAN, the highest filled level lies over the conduction edge or within 0.3 eV of it, so in a larger cell the band may take its electrons."], "note_on_the_runs": "A run of rough relaxations has up to four, with the time of all and the steps of the longest.", "run_times": ["rough r²SCAN relaxations of a search, in our DFT code, 32 runs (174 atoms): 102 to 1,782 s each on 4 vCPUs (AMD EPYC, Intel Xeon).", "relaxations with a learned potential, and not DFT, 2 runs (174 atoms): 4 to 5 s each on one shared H100.", "r²SCAN relaxation and single point, in our DFT code, 5 runs (174 atoms): 186 to 706 s each on 8 vCPUs (AMD EPYC, Intel Xeon).", "single points in HSE06, DD-PBE0, HISS, with the search for lower states, in our DFT code, 3 runs (174 atoms): 40 to 91 s each on one H100.", "HSE06 relaxation and single point, in our DFT code, 3 runs (174 atoms): 23 to 42 s each on one H100.", "r²SCAN force constants by finite differences, in our DFT code, 3 runs (174 atoms): 170 to 480 s each on 8 vCPUs (AMD EPYC).", "the molecule N₂ in each method, with its modes, in our DFT code (2 atoms): 301 s on 8 vCPUs (Intel Xeon).", "the molecule O₂ in each method, in our DFT code (2 atoms): 68 s on one H200.", "rough r²SCAN relaxations of a search, in our DFT code (174 atoms): 8 s on one H200.", "r²SCAN relaxation and single point, in our DFT code (174 atoms): 13 s on one H200.", "single points in HSE06, DD-PBE0, HISS, with the search for lower states, in our DFT code (174 atoms): 37 s on one H200.", "HSE06 relaxation and single point, in our DFT code (174 atoms): 23 s on one H200.", "single points in r²SCAN, HSE06, DD-PBE0, HISS, with the search for lower states, in our DFT code (174 atoms): 114 s on one H200.", "single points in HSE06, with the search for lower states, in our DFT code (174 atoms): 35 s on one H200."]}